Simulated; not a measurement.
{"fragment": "NiI2", "formula": "NiI2", "face": "NiSi(111)", "about": "Part of a network of reactions for the thermal atomic layer deposition of NiSi on itself. The slab was cut from the crystal at rev-vdW-DF2's lattice (a = 5.156, b = 3.364, c = 5.600 Å), and is 8.2 Å thick, with its lowest 57% of atoms held and Ni and Si outermost. In rev-vdW-DF2 it had the lowest surface energy, by only 1 to 3%, of 39 endings of 9 low-index faces that aren't polar, each in its smallest cell, at chemical potentials midway between those of the film's equilibria with its two neighbouring solids. In rev-vdW-DF2's tests of this slab with Cl, CO and an adatom, a finer k-mesh than the energies' moved an energy of adsorption by up to 0.01 eV (0.8%), a wider cell (where the site was the same) by 0.009 eV (0.7%), and more held layers by 0.03 eV (2.3%), where the percentages are of those energies' mean size.", "method": "Plane-wave PAW DFT. rev-vdW-DF2 made the structures and vibrations, from starts that learned potentials proposed, and r²SCAN+rVV10, optB88-vdW and RPBE are single points on those structures. optB88-vdW is close kin to rev-vdW-DF2, so their agreement shows little, and RPBE has no dispersion, so it binds large fragments too weakly. A star marks what is adsorbed. Each fragment is alone in its cell on a clean face, where a film that grows is crowded and rough. Energies are electronic, with no zero-point energy unless they say so. The slab is Ni42Si48, with its lowest 51 atoms held, in a cell of 1.16 nm² by 25 Å, with a dipole correction. Its k-mesh is 2×2 shifted for structures and 3×3 shifted for energies, which are extrapolated from a Gaussian smearing of 0.2 eV. Each energy had a search for lower electronic states. rev-vdW-DF2's also tested for a magnet, and the other methods have spin only where it found one. Free molecules and solids were relaxed in rev-vdW-DF2 too, in cells and meshes of their own, and each method has one cutoff for them and the slab. Atoms count as bonded within 1.22 times the sum of their covalent radii plus 0.1 Å, and hollows of different stacking aren't told apart. Wavenumbers are with the slab held still, so by the reduced mass the stretch of a bond to one of its atoms is too low, by up to about half where that atom is much the lighter.", "search": "The learned potential PET-MAD relaxed 112 starts, which were made by docking it at random sites. It then tried 64 changes to the lowest. Another learned potential relaxed 144 more starts. DFT relaxed 5 of the proposed structures.", "known_errors": ["Against 9 binding energies of H, O and small molecules on Ru, Rh and Ir, derived from measurements, the mean absolute error was 0.33 eV (29% of the mean size) in rev-vdW-DF2, 0.49 (43%) in r²SCAN+rVV10, 0.33 (29%) in optB88-vdW and 0.29 (25%) in RPBE. In rev-vdW-DF2, all of them were too strong. RPBE's error is mostly that of NH₃ and two alkanes, which it binds too weakly or not at all. In rev-vdW-DF2, 7 differences between them of over 0.2 eV (0.61 on average) were 25% off, and 100% had the right sign. So rev-vdW-DF2 missed our pass mark (0.2 eV and 25%, with differences under 50% off and 85% right in sign). Trends between faces are barely tested. No measured case had a halogen, a precursor or a large ligand, or was on Mo or a compound.", "In all 26 whole reactions that were checked against tabulated enthalpies (of metal halides, carbonyls and RuO₄), all four methods put the way from the gaseous precursor to the film too far uphill, by a mean 1.6 to 1.9 eV a molecule (47% to 57% of the mean size). Their spread doesn't show this error, and how it's shared among the steps is unknown.", "A random 75 early fragments were searched again, about three times as hard and from another seed. In rev-vdW-DF2 that found a state over 0.1 eV lower (3% of a mean formation energy) in 6 of them, by at most 0.8 eV. The larger ones among them had had about 50 to 65 starts on PET-MAD, where later ones have 112."], "first_starts_that_became_something_else_on_PET-MAD": {"NiI* + I*": 26}, "adsorption_energy_eV": {"reaction": "NiI2(g) → NiI2*", "unpaired_electrons_in_the_gas": 2, "rev-vdW-DF2": -4.26, "r²SCAN+rVV10": -4.14, "optB88-vdW": -4.19, "RPBE": -2.93, "range": "1.33 eV, 34% of their mean size (0.12 eV without RPBE)", "signs": "agree"}, "formation_energy_eV": {"reaction": "Ni(solid) + 2 HI(g) → NiI2* + H2(g)", "rev-vdW-DF2": -3.38, "r²SCAN+rVV10": -3.55, "optB88-vdW": -3.46, "RPBE": -2.54, "range": "1.01 eV, 31% of their mean size (0.17 eV without RPBE)", "signs": "agree"}, "desorption": {"about": "Whole, by detailed balance with an ideal gas, assuming that every collision sticks with no barrier, on 15 sites a nm². It may react sooner. The adsorbate's atoms vibrate harmonically on a rigid slab, with imaginary modes and those under 50 cm⁻¹ raised to that, which understates the entropy of what is loosely bound.", "°C": [200, 300, 400], "rev-vdW-DF2_zero_point_change_on_adsorbing_eV": 0.02, "free_energy_of_adsorption_at_10_Pa_eV": {"rev-vdW-DF2": [-2.91, -2.64, -2.37], "r²SCAN+rVV10": [-2.79, -2.52, -2.25], "optB88-vdW": [-2.84, -2.57, -2.3], "RPBE": [-1.58, -1.31, -1.04]}, "log10_rate_constant_per_s": {"rev-vdW-DF2": [-27.4, -19.6, -14.2], "r²SCAN+rVV10": [-26.0, -18.5, -13.3], "optB88-vdW": [-26.6, -19.0, -13.6], "RPBE": [-13.2, -7.9, -4.2], "range": [14.2, 11.7, 10.0], "range_without_RPBE": [1.4, 1.1, 0.9]}}, "in_rev-vdW-DF2": {"bonded": "Ni to 3 Si; I to 1 Si (×2)", "bonds_to_the_slab_Å": {"Ni1–Si(s)": [2.22, 2.25, 2.37], "I2–Si(s)": [2.8], "I3–Si(s)": [2.68]}, "own_bonds_Å": {"Ni1–I2": 2.58, "Ni1–I3": 2.79}, "bader_charge_e": -0.85, "bader_charges_e": {"Ni1": -0.23, "I2": -0.29, "I3": -0.33}, "work_function_eV": {"clean": 4.92, "with_it": 5.0}, "largest_move_of_a_slab_atom_Å": 0.22, "wavenumbers_cm-1": "35 40 42 56 88 103 147 200 221", "poses_and_their_eV_above_it_on_the_structures_mesh": [["Ni to 3 Si; I to 1 Si (×2)", 0.0], ["Ni to 2 Ni and 3 Si; I to 1 Si (×2)", 0.04], ["Ni to 2 Ni and 3 Si; I to 1 Ni and 1 Si; I to 1 Si", 0.07]], "structure_Å": "Ni1 0.00 0.00 0.92; I2 0.86 1.89 2.46; I3 0.53 -2.38 2.26; Si(s) -1.30 -1.02 -0.62; Si(s) 0.06 2.08 -0.22; Si(s) 1.83 -0.10 -0.33; Si(s) 1.62 -3.40 0.03"}, "doubts": ["Some of these results are doubtful; see the notes after them."], "notes_on_the_results": {"doubts": ["In DFT 2 of its 5 starts didn't stay whole, and the lowest of those became NiI* + I*, so this minimum may be a high and short-lived one, whose energy is no guide to how strongly the face binds it."]}, "run_times": ["a search for a fragment's poses with the learned potential PET-MAD (93 atoms): 347 s on 16 vCPUs (AMD EPYC).", "relaxations with a learned potential, and not DFT (93 atoms): 17 s on one shared H100.", "rev-vdW-DF2 relaxation of a slab, 6 runs (90 to 93 atoms): 40 to 181 s each on 16 vCPUs (AMD EPYC).", "rev-vdW-DF2 single point on a slab, with a search for lower electronic states, 4 runs (90 to 93 atoms): 27 to 255 s each on 16 vCPUs (AMD EPYC).", "r²SCAN+rVV10 single point on a slab, with a search for lower electronic states, 2 runs (90 to 93 atoms): 126 to 404 s each on 16 vCPUs (AMD EPYC, Intel Xeon).", "optB88-vdW single point on a slab, with a search for lower electronic states, 2 runs (90 to 93 atoms): 44 to 74 s each on 16 vCPUs (AMD EPYC, Intel Xeon).", "RPBE single point on a slab, with a search for lower electronic states, 2 runs (90 to 93 atoms): 29 to 51 s each on 16 vCPUs (AMD EPYC).", "rev-vdW-DF2 force constants of an adsorbate by finite differences in the DFT code (93 atoms): 298 s on 16 vCPUs (AMD EPYC)."]}